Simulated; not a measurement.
{"formula": "Pb(PF6)2", "space_group": "P-4m2", "property": "refractive index and optical absorption", "method": {"name": "r²SCAN with spin–orbit coupling, by independent particles, with the shift that would give HSE06's gap without the coupling, and without excitons, local fields or phonons", "program": "dft", "known_error": "In our tests it missed 15 measured gaps of compounds of Tl, Pb or Bi by 0.4 eV on average, mostly too low, and eight refractive indices were 4% too high."}, "notes": ["Each transition is smeared by 0.1 eV, which limits how well an onset is placed.", "Local fields would lower the index and the absorption most for light polarised perpendicular to its layers. In our tests on four layered semiconductors, that index less the one within the layers was 0.2 to 0.6 too high, so a large birefringence may be half the real one, and a small one many times too small or of the wrong sign.", "In our tests on five halides of Tl or Pb, HSE06's gap with the coupling was 0.4 to 1.0 eV narrower than the measured one.", "The remaining notes are on the crystal's structure and ground state.", "Without spin–orbit coupling, the gap in r²SCAN+rVV10 of a halide of Tl or Pb is typically about 10% too narrow.", "With spin–orbit coupling a gap in r²SCAN+rVV10 is usually too narrow, so it needn't be nearer the real one than the gap without."], "structure": {"cell": {"a": 5.4, "c": 7.199}, "sites": [["Pb", "1a", 0, 0, 0], ["P", "2g", 0, 0.5, 0.2695], ["F", "2g", 0, 0.5, 0.0336], ["F", "2g", 0, 0.5, 0.4855], ["F", "8l", 0.2105, 0.287, 0.2571]], "relaxed_in": "r²SCAN+rVV10", "starting_structure": "a calculated one, made by putting other elements into a structure from the Materials Project or the Crystallography Open Database and relaxing it with the learned potential PET-OMat"}, "values": {"refractive_index_at_long_wavelengths": 1.46, "electronic_permittivity": 2.12, "refractive_index_at_589_nm": 1.47, "birefringence_at_long_wavelengths": 0.001, "birefringence_at_589_nm": 0.001, "abbe_number": 65, "onset_of_direct_absorption_at_1_per_μm_eV": 6.84, "onset_above_band_gap_eV": 0.03, "onset_of_direct_absorption_at_10_per_μm_eV": 6.88, "direct_absorption_at_589_nm_per_μm": 0, "efficiency_of_an_ideal_solar_cell_0.5_μm_thick_by_direct_absorption_percent": 0.0}, "ground_state": {"method": "r²SCAN+rVV10", "program": "dft", "energy_above_hull_meV_per_atom": 30, "magnetic_order": "none"}, "notes_on_the_results": {"notes": ["Every transition is moved up by 0.94 eV, which without the coupling would make the least direct gap 8.26 eV, as in HSE06. The coupling narrows r²SCAN's least direct gap by 1.42 eV, to 5.90 eV, which the shift makes 6.84 eV. It narrows r²SCAN's band gap by 1.29 eV, and the same change turns the 8.10 eV in HSE06 into 6.81 eV.", "All polarisations reach 1 per μm together, at 6.84 eV.", "Up to 14 eV, the mean ε₂, smoothed by 0.1 eV, has peaks of 1.4 at 7.4 eV, 2.0 at 9.5 eV and 1.0 at 12.8 eV.", "Without the coupling, by the same functional and shift, absorption would reach 1 per μm at 8.26 eV, which is 0.16 eV above its band gap of 8.10 eV; the spread between polarisations would be 0.23 eV; the index at 589 nm would be 1.46; the Abbe number would be 74.2; a film's efficiency would be 0.0%."]}, "run_times": {"this_property": ["r²SCAN single point, 2 runs (15 atoms): 10 s (54 k-points) and 15 s (192 k-points) on 4 vCPUs (Intel Xeon).", "r²SCAN single point with band energies, 6 runs (15 atoms, 54 k-points): from 11 s (bands at 10 k-points) to 20 s (bands at 40 k-points) on 4 vCPUs (Intel Xeon), summing to 78 s.", "HSE06 single point (15 atoms, 32 k-points): 6 s on 16 vCPUs (AMD EPYC).", "r²SCAN+SOC single point with band energies (15 atoms, 54 k-points, with a search for the band edges over many further k-points): 6 s on 16 vCPUs (AMD EPYC).", "r²SCAN+SOC single point with independent-particle optics (15 atoms, 64 k-points, 8,000-point k-mesh for the optics, 212 bands): 6.3 min on 16 vCPUs (AMD EPYC).", "r²SCAN single point with independent-particle optics (15 atoms, 64 k-points, 8,000-point k-mesh for the optics, 106 bands): 64 s on 16 vCPUs (AMD EPYC).", "r²SCAN single point with independent-particle optics (15 atoms, 72 k-points, 106 bands, k·p interpolation between the k-points): 52 s on 4 vCPUs (Intel Xeon).", "Together these used 2.2 vCPU-hours."]}}